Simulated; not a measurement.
{"formula": "NaF", "space_group": "Fm-3m", "property": "the elastic constants, and the bulk, shear and Young's moduli, in HSE06+D3", "method": {"name": "small strains in HSE06, starting from the crystal as relaxed in HSE06+D3", "program": "dft", "run_in": "HSE06+D3", "as_run": ["The DFT code strained the relaxed crystal in HSE06+D3. Its stresses are corrected for a coarse k-mesh by runs of r²SCAN+rVV10."], "in_general": "The crystal is relaxed in HSE06, with D3 dispersion if its ground state is in HSE06+D3 or has layers, chains or molecules, and strained slightly along each independent direction, in its magnetic order. Each cell's atoms are relaxed on a coarse k-mesh, and r²SCAN's change of stress on a fine one corrects for that, except in magnetic, correlated or nearly gapless insulators. The moduli are Hill's means at 0 K. The DFT code relaxes the crystal and each strained cell's atoms, and gives the stresses. Our own scripts combine them and fit the constants."}, "notes": ["The DFT code strained the relaxed crystal in HSE06+D3. Its stresses are corrected for a coarse k-mesh by runs of r²SCAN+rVV10."], "values": {"bulk_modulus_in_HSE06+D3_in_GPa": 58, "shear_modulus_in_HSE06+D3_in_GPa": 37, "Young's_modulus_in_HSE06+D3_in_GPa": 92}, "structure": {"cell": {"a": 4.547}, "sites": [["Na", "4a", 0, 0, 0], ["F", "4b", 0.5, 0.5, 0.5]], "relaxed_in": "HSE06+D3", "starting_structure": "a measured one from the Crystallography Open Database"}, "notes_on_the_results": {"notes": ["Elastic constants in GPa (atoms relaxed under strains of about 1%): C₁₁ = 129, C₁₂ = 21.6, C₄₄ = 28.9.", "A polycrystal, by Hill's mean: bulk modulus 57.5 GPa, shear modulus 37.1 GPa, Young's modulus 91.7 GPa, Poisson's ratio 0.23.", "Held at the hybrid's lattice and not its own, and with its atoms relaxed, r²SCAN+rVV10 gives a bulk modulus of 61.4 GPa and a shear modulus of 38.1 GPa."]}, "run_times": {"this_calculation": ["r²SCAN+rVV10 relaxation in a fixed cell for the elastic constants, 3 runs (2 atoms, 9×9×9 k-mesh, 1 step): 2 to 3 s each on 4 vCPUs (Intel Xeon), summing to 8 s.", "HSE06+D3 relaxation in a fixed cell for the elastic constants, 2 runs (2 atoms, 5×5×5 k-mesh, 1 step): 2 to 3 s each on 16 vCPUs (Intel Xeon).", "r²SCAN+rVV10 single point for the elastic constants, 4 runs (2 atoms): from 1 s (5×5×5 k-mesh) to 4 s (9×9×9 k-mesh) on 4 vCPUs (Intel Xeon), summing to 10 s.", "Together these used 2.5 vCPU-minutes."]}}